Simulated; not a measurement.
{"formula": "HgCd7Te8", "space_group": "F-43m", "property": "point defect", "of": {"defect": "F on Te's site", "site": ["Te", "16e", 0.8747, 0.8747, 0.8747]}, "method": {"name": "HSE06 supercell at one k-point, with the atoms relaxed from where r²SCAN+rVV10 left them after a search in PBEsol, and corrected for its size, with r²SCAN+rVV10's changes of energy in a larger supercell of 128 atoms", "program": "VASP 6.6.1, with our DFT code for the band gap and the permittivities, and pydefect 0.10.1 for the correction", "known_error": "Twenty donors' levels were 0.13 eV from measured ones on average, but the eight deeper than 0.1 eV were 0.3 off and the worst 1.2; those tests had no larger supercell and no relaxation in the hybrid."}, "notes": ["Only the nearest neighbours are listed, so longer bonds may be left out. An element's sites are numbered in the order in which the structure lists them.", "The remaining notes are on the crystal's structure and ground state.", "Without spin–orbit coupling, a narrow gap in r²SCAN+rVV10 of a compound of Sb, Te, Hg or Tl can be too wide as well as too narrow.", "With spin–orbit coupling a gap in r²SCAN+rVV10 is usually too narrow, so it needn't be nearer the real one than the gap without."], "caution": "The crystal's structure or ground state is in some doubt; see the notes after the results.", "values": {"host_band_gap_eV": 1.28, "stable_charges": [1, -1], "transition_levels": [{"charges": "+1/-1", "above_valence_band_eV": 1.1, "below_conduction_band_eV": 0.18}]}, "structure": {"cell": {"a": 13.037}, "sites": [["Hg", "4a", 0, 0, 0], ["Cd", "4b", 0.5, 0.5, 0.5], ["Cd", "24g", 0.0003, 0.25, 0.25], ["Te", "16e", 0.375, 0.375, 0.375], ["Te", "16e", 0.8747, 0.8747, 0.8747]], "relaxed_in": "r²SCAN+rVV10", "starting_structure": "an ordered model of a disordered alloy, made by putting other elements into a structure from the Materials Project or the Crystallography Open Database and relaxing it with the learned potential PET-OMat"}, "ground_state": {"method": "r²SCAN+rVV10", "program": "our DFT code", "energy_above_hull_meV_per_atom": 2, "magnetic_order": "none"}, "notes_on_the_results": {"notes": ["Charges from +1 to −1 were calculated, in a supercell of 64 atoms whose images lie 13.0 Å apart. There, at one mean-value k-point, away from Γ, VASP relaxed 26 defect structures with PBEsol, and then, with r²SCAN+rVV10, the best at each charge that the defect held. A relaxation stops, often at its first step in the second functional, once it is predicted to gain under 4 meV more in the first or 8 meV in the second, and that gain is counted. One that runs out of steps may have up to 50 meV left. The size correction (after Kumagai and Oba) uses a static permittivity of 11.7. Each of two sites of Te had its own search through the charges. The numbers here are for the site Te2, on which the defect costs least in r²SCAN+rVV10, to within 0.05 eV, at a charge of −1.", "VASP then relaxed the perfect cell and three of the defect's structures in HSE06, on the same lattice but without dispersion forces. The perfect cell's atoms moved by up to 0.01 Å, which gained 0.00 eV, and the defect's structures were given the same moves beforehand. The valence-band top is the perfect cell's highest level, moved by r²SCAN's step from its k-point to the true top, and the gap of 1.3 eV is HSE06's by our DFT code. These values leave out spin–orbit coupling, which narrows the ground state's gap by 0.25 eV.", "With r²SCAN+rVV10, VASP also relaxed the states that are stable or nearly so in a larger supercell, of 128 atoms whose images lie 18.4 Å apart, and corrected them likewise. That changed their energies by +0.05 eV at +1, +0.02 eV at 0 and +0.03 eV at −1. HSE06 wasn't run in that cell, and its energies at those charges are given the same changes.", "As the Fermi level rises through the gap, the defect's charge goes from +1 to −1. (+1/−1) lies 1.10 eV above the valence-band top and 0.18 eV below the conduction-band bottom. It takes more than one electron at once (negative U), and there the charge 0 lies 0.17 eV higher by a hydrogen-like estimate.", "Counting from the valence-band top, the study from r²SCAN+rVV10's energies, in the same gap, has (+1/−1) at 0.83 eV.", "At a charge of +1, it has 2 Cd at 2.21 Å, where Te had 1 Hg at 2.82 Å and 3 Cd at 2.82 Å (of which 1 Hg is now 4.00 Å away and 1 Cd is now 3.87 Å away), and lies 0.8 Å off the site. At a charge of −1, it has 2 Cd at 2.21 Å and 1 Hg at 2.83 Å, where Te had 1 Hg at 2.82 Å and 3 Cd at 2.82 Å (of which 1 Cd is now 3.72 Å away), and lies 1.3 Å off the site, and one Hg atom has moved 1.7 Å towards the defect's site.", "The defect's own relaxation in HSE06 gained 0.01 eV at +1, 0.09 eV at 0 and 0.05 eV at −1.", "The levels on the other site are only for information, and are from r²SCAN+rVV10's energies in the first supercell, counted from HSE06's valence-band top. On Te1 it costs 0.20 eV more in mid-gap, and has (+1/−1) at 1.07 eV.", "The remaining notes are on the crystal's structure and ground state.", "The ground state's band edges weren't searched for again with spin–orbit coupling, so its gap with that may be too wide."]}, "run_times": {"this_property": ["Our DFT code, r²SCAN single point, 2 runs (16 atoms): 5 s (16 k-points) and 16 s (4×4×4 k-mesh) on 4 vCPUs (AMD EPYC).", "Our DFT code, r²SCAN single point with band energies (16 atoms, 4×4×4 k-mesh, bands at 20 k-points): 15 s on 16 vCPUs (AMD EPYC).", "Our DFT code, r²SCAN single point with band energies, 2 runs (16 atoms, 4×4×4 k-mesh): 23 s (bands at 2 k-points) and 26 s (bands at 4 k-points) on 4 vCPUs (AMD EPYC).", "Our DFT code, HSE06 single point with band energies (16 atoms, 3×3×3 k-mesh, bands at 1 k-point): 93 s on 16 vCPUs (AMD EPYC).", "Our DFT code, r²SCAN DFPT Γ-point phonons, permittivity and Born charges with their ground state (16 atoms, 4×4×4 k-mesh, further k-points of its own for the field's response): 3.0 min on 16 vCPUs (AMD EPYC).", "pydefect, finite-size charge corrections, 26 runs: 2 to 3 s each on 4 vCPUs, summing to 61 s.", "Its runs, timed or not, include those on the perfect crystal, and the semilocal search for the defect's structures."]}}